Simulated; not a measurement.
{"formula": "GdNiBr", "space_group": "P-3m1", "property": "magnetic ground state among collinear orders", "method": {"name": "r²SCAN+rVV10", "program": "dft", "known_error": "On oxides and halides that come out as metals without a U in our tests, it told rightly whether a magnet has a net moment or is an antiferromagnet in 25 of 44, and gave moments to 32 of 38 that have no magnetic order. Its competing phases and elements may have used any of our builds. Put on one zero, their energies agreed within 0.13 meV per atom in nine of ten, but about one magnetic run in fifty ended in another state."}, "notes": ["The moments are spins alone, and a site's is that within a sphere whose radius is about 0.4 of its atom's shortest bond.", "The polarisation is averaged over about 0.1 eV.", "In our tests, without rVV10, r²SCAN made most magnetic metals' net moments too large, a few by over half. A weak moment can be several times too large, and even a large one may not be real.", "Without a U, r²SCAN+rVV10 can turn an insulating oxide or halide with moments into a metal."], "caution": "Some of these results are doubtful; see the notes after them.", "values": {"magnetic_order": "ferrimagnetic", "kind_of_order_is_decided_in_this_method": false, "net_moment_μB_per_formula_unit": 6.99, "magnetisation_T": 1.13, "site_moments_μB": {"Gd": 7.12, "Ni": -0.48}, "spin_polarisation_at_fermi_level_percent": 46, "list_of_orders": [{"order": "the ground state's order (spins opposed in none of the Gd–Gd pairs at 3.77 Å, none at 3.94 Å, none at 6.97 Å and all of the Gd–Ni pairs at 2.91 Å)", "energy_meV_per_magnetic_atom": 0}, {"order": "spins opposed in none of the Gd–Gd pairs at 3.77 Å, none at 3.94 Å, all at 6.97 Å and all of the Gd–Ni pairs at 2.91 Å", "energy_meV_per_magnetic_atom": 0.4}, {"order": "spins opposed in all of the Gd–Gd pairs at 3.77 Å, none at 3.94 Å and none at 6.97 Å (no moment on Ni)", "energy_meV_per_magnetic_atom": 33}]}, "structure": {"cell": {"a": 3.936, "c": 10.731}, "sites": [["Gd", "2c", 0, 0, 0.1755], ["Ni", "2d", "1/3", "2/3", 0.0059], ["Br", "2d", "1/3", "2/3", 0.6458]], "relaxed_in": "r²SCAN+rVV10", "starting_structure": "a calculated one from the Alexandria database"}, "ground_state": {"method": "r²SCAN+rVV10", "program": "dft", "energy_above_hull_meV_per_atom": 2}, "notes_on_the_results": {"notes": ["By their coarse meshes of k-points, the list's energies can be several meV off.", "The magnetic order is undecided, since the lowest states are too close to rank with confidence. One of them has opposed spins and no net moment, and the values are for another.", "This is the lowest state found from 17 collinear starts. The list's distances and energies, per Gd, are from rougher runs with fewer k-points, on the structure relaxed from parallel spins. Some spins of a parallel start turned over by themselves, so there is no relaxed parallel state to compare with. The list leaves out further states, from +34 up."]}}